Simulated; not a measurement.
{"formula": "AcCrPuO6", "space_group": "P-31c", "property": "magnetic ground state among collinear orders", "method": {"name": "r²SCAN+U (U = 1 eV on Cr and 1 eV on Pu)", "program": "dft", "known_error": "On oxides and halides with a U in our tests, it told rightly whether a magnet has a net moment or is an antiferromagnet in 158 of 184, missed measured ordered moments by 0.3 μB on average, and gave an order to 10 of 11 that really have none."}, "notes": ["The moments are spins alone, and a site's is that within a sphere whose radius is about 0.4 of its atom's shortest bond.", "The values with spin–orbit coupling rest on a further run, with no atom moved and the spins started along c. All the others leave it out. A small change in an actinide's spin doesn't show that the coupling matters little.", "The moments on plutonium are the spins alone, without the orbital moment, which opposes the spin and is usually as large or larger. The real moments on plutonium, and their order, may be quite different, or they may vanish.", "In our tests on oxides, the gap in r²SCAN with a U missed measured ones by 0.5 eV on average, and was about as often too wide as too narrow.", "With spin–orbit coupling a gap in r²SCAN+U is usually too narrow, so it needn't be nearer the real one than the gap without."], "caution": "Some of these results are doubtful; see the notes after them.", "values": {"magnetic_order": "ferromagnetic", "kind_of_order_is_decided_in_this_method": false, "net_moment_μB_per_formula_unit": 5.0, "magnetisation_T": 0.44, "site_moments_μB": {"Cr": 2.32, "Pu": 2.36, "O": -0.09}, "with_spin_orbit": {"sizes_of_spin_moments_μB": {"Cr": 2.32, "Pu": 2.18}, "net_spin_moment_μB_per_formula_unit": 4.91}, "without_it_on_the_same_k_points": {"sizes_of_spin_moments_μB": {"Cr": 2.32, "Pu": 2.36}, "net_spin_moment_μB_per_formula_unit": 5.0}, "list_of_orders": [{"order": "parallel spins", "energy_meV_per_magnetic_atom": 0}, {"order": "spins opposed in none of the Cr–Pu pairs at 3.08 Å, half at 5.43 Å and none at 6.16 Å", "energy_meV_per_magnetic_atom": 0.6}, {"order": "spins opposed in none of the Cr–Pu pairs at 3.08 Å, all at 5.43 Å and none at 6.16 Å", "energy_meV_per_magnetic_atom": 1.3}, {"order": "spins opposed in 1/3 of the Cr–Pu pairs at 3.08 Å, none at 5.43 Å and 2/3 at 6.16 Å", "energy_meV_per_magnetic_atom": 29}, {"order": "spins opposed in all of the Cr–Pu pairs at 3.08 Å, none at 5.43 Å and all at 6.16 Å", "energy_meV_per_magnetic_atom": 106}, {"order": "Cr opposed to Pu (spins opposed in all of the Cr–Pu pairs at 3.08 Å, all at 5.43 Å and all at 6.16 Å)", "energy_meV_per_magnetic_atom": 107}]}, "structure": {"cell": {"a": 5.331, "c": 10.867}, "sites": [["Cr", "2c", "1/3", "2/3", 0.25], ["Ac", "2b", 0, 0, 0], ["Pu", "2d", "2/3", "1/3", 0.25], ["O", "12i", 0.0132, 0.3743, 0.147]], "relaxed_in": "r²SCAN+U (U = 1 eV on Cr and 1 eV on Pu)", "starting_structure": "a calculated one from the Alexandria database"}, "ground_state": {"method": "r²SCAN+U", "program": "dft", "energy_above_hull_meV_per_atom": 179}, "notes_on_the_results": {"notes": ["By their coarse meshes of k-points, the list's energies can be several meV off.", "The magnetic order is undecided, since the lowest states are too close to rank with confidence. One of them has opposed spins and no net moment, and the values are for another.", "This is the lowest state found from 16 collinear starts. The list's distances and energies, per Cr or Pu atom, are from rougher runs with fewer k-points, on the structure relaxed from parallel spins. With the full k-points, and relaxed only where that promised a gain, the best other state lies 0.6 meV per Cr or Pu atom higher. The gap depends on the order: in r²SCAN+U and on the same k-points, another state, with opposed spins and no net moment, has a gap that is 0.07 eV wider. In the rougher runs, an opposed order at +1.3 meV per Cr or Pu atom has a gap in r²SCAN+U that is 0.12 eV wider than parallel spins'. The list leaves out further states, from +30 up.", "The electrons with a U may settle in several states, and this is the lowest that a search found in this cell."]}}